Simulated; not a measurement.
{"formula": "Rb3CaCe3Se8", "space_group": "R-3m", "property": "plasma frequency and Fermi velocity", "method": {"name": "r²SCAN+rVV10", "program": "The DFT code and BoltzTraP2 26.3.1", "known_error": "In our tests on 28 metals, its plasma frequencies missed the measured ones by 13% in the median and were mostly too high, most of all in the magnets Fe and FeSn, at 1.7 and 2.6 times the measured."}, "notes": ["BoltzTraP2 interpolated the bands from 146 irreducible k-points. The sums over the Fermi surface are at 300 K, without spin–orbit coupling. The plasma frequency is Drude's, unscreened. All electrons are taken to have one mean free path λ, which isn't calculated. Correlations that make electrons heavier are left out.", "These are the figures of the magnetic order that is given, and can change much with that order.", "Where Ce's 4f states lie at the Fermi level, their correlation can make the real velocity and plasma frequency far lower.", "The remaining notes are on the crystal's structure and ground state.", "r²SCAN leaves the 4f electron of trivalent Ce at the Fermi level, which can make an insulator a metal. A partly filled 4f shell has several states in r²SCAN, and a calculation can end in one that is up to 0.1 eV per atom above the lowest.", "r²SCAN+rVV10 can give a metal moments that are too large, or that the real one lacks, and can choose the wrong order."], "caution": "Some of these results are doubtful; see the notes after them.", "values": {"plasma_frequency_eV": 0.1, "rms_fermi_velocity_1e5_m_per_s": 0.1, "resistivity_times_mean_free_path_1e-16_ohm_m2": 512, "lowest_plasma_frequency_eV": 0.01, "highest_plasma_frequency_eV": 0.13, "resistivity_times_mean_free_path_along_best_axis_1e-16_ohm_m2": 344, "resistivity_times_mean_free_path_along_worst_axis_1e-16_ohm_m2": null, "spin_polarisation_of_current_percent": 100}, "structure": {"cell": {"a": 8.531, "c": 23.749}, "sites": [["Rb", "9d", 0.5, 0, 0.5], ["Ca", "3a", 0, 0, 0], ["Ce", "9e", 0.5, 0, 0], ["Se", "6c", 0, 0, 0.2665], ["Se", "18h", 0.1617, 0.8383, 0.6016]], "relaxed_in": "r²SCAN+rVV10", "starting_structure": "a calculated one from the Alexandria database"}, "ground_state": {"method": "r²SCAN+rVV10", "program": "dft", "energy_above_hull_meV_per_atom": 55, "magnetic_order": "ferromagnetic", "kind_of_order_is_decided_in_this_method": false}, "notes_on_the_results": {"notes": ["The plasma frequency is 0.13 eV in the ab plane and 0.01 along c, with a root mean square of 0.10.", "The resistivity times λ is 344 × 10⁻¹⁶ Ω m² in the ab plane and 20000 along c, with a harmonic mean of 512. A product of over 999 isn't given as a value, since it is only rough, and the k-mesh's noise can make it far too low.", "The mean plasma frequency is 0.10 eV for the majority spin and 0.00 eV for the minority spin, which add in squares. In these sums the two spins have 1.44 and 0.00 states per eV and atom. With one relaxation time, the current's spin polarisation is 100%, in favour of the majority spin.", "A plasma frequency under 0.2 eV may be mostly the k-mesh's noise.", "The remaining notes are on the crystal's structure and ground state.", "The magnetic order is undecided, since the lowest states are too close to rank with confidence.", "The ground state's Fermi level lies less than 0.1 eV above a gap of about 0.7 eV, with 1 electron between them for every 15 atoms, and less than 0.1 eV below a gap of about 0.4 eV, with 2 holes between them for every 15 atoms."]}, "run_times": {"this_property": ["r²SCAN+rVV10 single point with band energies, 5 runs (15 atoms, 6×6×6 k-mesh, spin-polarised): from 7.6 min (bands at 28 k-points) to 11 min (bands at 320 k-points) on 16 vCPUs (Intel Xeon), summing to 44 min.", "BoltzTraP2, band interpolation and Boltzmann transport, 3 runs (15 atoms, 6 bands): from 2 s (28 irreducible k-points) to 3 s (146 irreducible k-points) on 4 vCPUs (AMD EPYC), summing to 7 s.", "Together these used 12 vCPU-hours."]}}